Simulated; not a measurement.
{"subject": "Segregation of B as an interstitial to the (011) twin boundary of TiSi2 (C54)", "series": ["Guests as interstitials at the (011) twin boundary of TiSi2 (C54), in which the guest changes", "B as an interstitial at the grain boundaries of TiSi2 (C54), in which the boundary changes"], "method": "Plane-wave PAW r²SCAN, at a cutoff of 360 eV, with no spin–orbit coupling, zero-point energy or entropy. The periodic cell has 192 sites and one guest for every 1.13 nm² of the boundary, 11.2 Å from its images. Its size is fixed, and its second boundary, whose atoms are held, is 12.0 Å away. The learned potential PET-MAD proposed forms at the boundary from 65 starts. r²SCAN relaxed 4 of those forms, mostly the likeliest to be lowest. The perfect crystal, in a cell of 96 sites, was searched likewise. The potential also started the guest on the host's sites, with that atom pushed into a hole or onto the face, and in further holes. Forms that DFT found lower from those are included. Throughout, the perfect crystal included, the guest is an added atom. It may prefer another sort of site, which isn't compared here. A guest beside a vacancy wasn't tried, and a large one may lie lower there. Relaxations ran to 0.015 eV/Å, looser than the program's default, on 4 k-points with a Gaussian smearing of 0.25 eV. Each energy is a single point on 22 k-points, at a smearing of 0.15 eV, with a search for lower electronic states, extrapolated to no smearing. In those the program solves a few k-points and interpolates to the rest, which isn't its default, and the search's trials take a coarser mesh. The other cells' meshes are about as dense. The other methods are such single points on r²SCAN's lowest structures, scaled to their own volume of TiSi2: PBEsol (330 eV, lengths × 0.996) and RPBE (330 eV, lengths × 1.0114). Neighbours are an element's atoms up to 1.25 times as far as its nearest. A segregation energy is a form's energy less that of the guest's lowest form in the perfect crystal, so a negative one means that the boundary binds it. Whether the guest would dissolve or precipitate isn't tested.", "known_errors": "In our tests on 6 cases in conducting compounds, twice the area moved the lowest segregation energy by 0.03 eV on average (3% of the mean size, and at most 0.05 eV), and the change in the work of separation by 0.02 eV on average (2% of the mean size, and at most 0.03 eV). Harder searches on other potentials found a form over 0.05 eV lower, in the bulk or at the boundary, in 1 of 20 random cases, and on the faces in 1 of 20. The wider cells were of NiAl, RuAl and TiN, the searches were in those, ZrN and TaN, and neither had a silicide or an antisite. An added guest in a conducting compound has many forms. ", "lab_check": "Too few measurements could be compared to pass or fail our segregation energies in conducting compounds. Against the only one, a loosely measured free energy in NiAl, r²SCAN bound the guest too strongly, by 438% of the measured size.", "clean_boundary": {"method": "r²SCAN", "crystal": "C54", "disorientation_deg": 88.03, "energy_J_m2": 0.273, "excess_volume_A": 0.12, "work_of_separation_J_m2": 3.71, "roomiest_hole_radius_A": 2.19, "roomiest_hole_radius_in_the_bulk_A": 1.74, "repeat_in_coincidence_cells": 1, "found_by": "A search of 1,394 trials on interatomic potentials, ranked by the learned PET-MAD, varied the grains' slide, the boundary's number of atoms and its repeat, at the crystal's composition. r²SCAN relaxed the lowest candidates, and this is the lowest of those that ended soundly, or the simplest that ties with it."}, "in_the_perfect_crystal": [{"form": "interstitial", "r²SCAN": {"nearest_site_of_the_clean_cell_A": 1.68, "guest_to_neighbours_A": {"Si": [2.0, 2.0, 2.03, 2.03], "Ti": [2.49, 2.49, 2.62, 2.62, 3.06]}, "guest_Voronoi_volume_A3": 9.4, "largest_move_of_the_host_A": 0.32, "guest_Bader_charge_e": -2.35}}], "at_the_boundary": [{"form": "interstitial, 3.8 Å from the plane", "such_places_per_nm2": 14.13, "r²SCAN": {"nearest_site_of_the_clean_cell_A": 1.7, "guest_to_neighbours_A": {"Si": [2.01, 2.02, 2.03, 2.04], "Ti": [2.49, 2.54, 2.56, 2.59]}, "guest_Voronoi_volume_A3": 9.4, "largest_move_of_the_host_A": 0.31, "guest_Bader_charge_e": -2.3, "segregation_energy_eV": -0.09}}, {"form": "interstitial, 2.2 Å from the plane", "such_places_per_nm2": 14.13, "r²SCAN": {"nearest_site_of_the_clean_cell_A": 1.52, "guest_to_neighbours_A": {"Si": [2.02, 2.03, 2.04, 2.05], "Ti": [2.47, 2.58, 2.59, 2.68]}, "guest_Voronoi_volume_A3": 9.7, "largest_move_of_the_host_A": 0.61, "guest_Bader_charge_e": -2.2, "segregation_energy_eV": 0.08}}, {"form": "interstitial, 0.5 Å from the plane", "such_places_per_nm2": 14.13, "r²SCAN": {"nearest_site_of_the_clean_cell_A": 1.8, "guest_to_neighbours_A": {"Si": [2.06, 2.12, 2.12, 2.31, 2.49], "Ti": [2.41, 2.46, 2.49, 2.84]}, "guest_Voronoi_volume_A3": 9.9, "largest_move_of_the_host_A": 0.3, "guest_Bader_charge_e": -1.64, "segregation_energy_eV": 0.18}}], "lowest_form": {"segregation_energy_eV": {"r²SCAN": -0.09, "PBEsol": -0.11, "RPBE": -0.1}, "agreement": "The methods agree on the sign. In r²SCAN, PBEsol and RPBE the boundary binds the guest. They span 0.02 eV, or 18% of the largest."}, "cohesion": {"method": "The cell is parted at the weakest cut that was found for the clean boundary (others may be as weak) by 13 Å of vacuum, with a dipole correction, and relaxed. The change in the work of separation is the guest's energy on the faces less that in its lowest form at the boundary (Rice and Wang's measure), so a positive one strengthens it and a negative one embrittles it. This is ideal brittle parting, with no plasticity, and it matters only as far as the guest gathers there. r²SCAN relaxed 4 of the potential's forms on the faces.", "lab_check": "Too few measurements could be compared to pass or fail our changes to cohesion in conducting compounds. r²SCAN had the right sign for 0 of 2 guests that mechanical tests find to strengthen NiAl's boundaries, or for 2 of 2 with the guest left where the cut finds it. No other compound was checked.", "doubts": ["Some of these results are doubtful; see the notes after them."], "with_the_guest_in_its_lowest_form_on_or_just_under_either_face": {"form": "added, 0.4 Å beneath the outermost plane of a face, though open to the vacuum", "r²SCAN": {"guest_to_neighbours_A": {"Si": [1.97, 2.0, 2.0], "Ti": [2.39, 2.51, 2.63]}, "largest_move_of_the_host_A": 1.03, "guest_Bader_charge_e": -2.14, "change_in_work_function_eV": -0.04, "segregation_energy_eV": -1.18}, "change_in_work_of_separation_eV_per_guest": {"r²SCAN": -1.09, "PBEsol": -1.01, "RPBE": -1.03}, "at_this_coverage": {"r²SCAN": {"J_m2": -0.15, "percent_of_the_clean_work": -4.2}}, "agreement": "The methods agree on the sign. In r²SCAN, PBEsol and RPBE it lowers the work of separation of the boundary. They span 0.08 eV, or 7% of the largest."}, "with_the_guest_left_where_that_cut_finds_it": {"form": "added, 1.1 Å beneath the outermost plane of a face, though open to the vacuum", "r²SCAN": {"guest_to_neighbours_A": {"Si": [2.02, 2.06, 2.26, 2.5], "Ti": [2.34, 2.34, 2.5]}, "largest_move_of_the_host_A": 0.22, "guest_Bader_charge_e": -1.66, "change_in_work_function_eV": -0.08, "segregation_energy_eV": -0.64}, "change_in_work_of_separation_eV_per_guest": {"r²SCAN": -0.55, "PBEsol": -0.6, "RPBE": -0.57}, "at_this_coverage": {"r²SCAN": {"J_m2": -0.08, "percent_of_the_clean_work": -2.1}}, "agreement": "The methods agree on the sign. In r²SCAN, PBEsol and RPBE it lowers the work of this parting, which isn't the easiest. They span 0.05 eV, or 8% of the largest."}, "notes_on_the_results": {"doubts": ["Relaxed again without the guest, the host of the lowest form on the faces ends in another form, 0.21 eV below the clean parted cell in r²SCAN. The guest's energies there count from that host. If it takes that form only once the guest has gone, they're too high by as much.", "A form that counts on the faces moves three or more of the host's atoms by over 0.6 Å in this narrow cell, so its energy may depend on the coverage. ", "Relaxed again without the guest, the host of the form that the cut leaves ends in another form, 0.14 eV below the clean parted cell in r²SCAN. The guest's energies there count from that host. If it takes that form only once the guest has gone, they're too high by as much."]}}, "structure": {"about": "The lowest form at the boundary, relaxed in r²SCAN, in Å, from the guest outwards. The boundary is normal to z.", "cell": [[9.558, 5.923, 0.0], [-9.558, 5.923, 0.0], [0.0, 0.0, 23.911]], "atoms": "B 0.00 0.00 0.00; Si -1.39 1.43 0.22; Si 1.38 0.20 1.46; Si -0.11 -2.02 0.20; Si 0.12 0.07 -2.04; Ti 1.15 2.08 -0.73; Ti -1.15 -0.70 2.15; Ti -2.31 -0.81 -0.74; Ti 2.35 -0.81 -0.75; Ti 0.00 2.24 2.21; Si 1.23 -1.99 -2.65; Si -1.21 -2.88 -1.84; Si -2.38 1.05 -2.64; Si -1.20 3.05 -1.80; Si 2.44 1.09 -2.63; Si 1.20 -1.67 3.16; Si -3.59 0.19 1.25; Si 3.61 1.21 0.20; Si 2.40 -2.79 1.24; Si -2.40 -2.78 1.26; Ti 1.20 -3.83 -0.77; Ti -1.24 -1.00 -3.82; Si 2.40 3.14 1.24; Si -2.38 1.31 3.15; Si 0.00 4.16 0.20; Si 0.00 0.30 4.20; Ti -3.61 2.15 -0.76; Si -2.48 3.25 1.29; Ti 0.04 2.01 -3.79; Ti 3.60 -0.74 2.22; Si 2.48 1.36 3.23; Ti 0.01 -3.70 2.20; Si -3.58 -1.90 -2.62; Si -1.18 -4.74 0.21; Si 3.57 -2.86 -1.79; Si 1.19 4.00 -2.62; Si -3.57 -1.63 3.15; Si 3.59 3.07 -1.78; Si 4.75 -1.74 0.19; Si -4.77 -1.76 0.20; Si -4.76 0.09 -1.78; Si 4.78 0.09 -1.78; Si -1.18 -2.65 4.20; Ti 3.55 -0.97 -3.79; Si 1.17 -1.91 -4.95; Si 1.20 4.27 3.16; Si -1.18 3.26 4.20; Ti 0.04 -3.96 -3.80; Si -2.37 1.06 -4.94; Si 2.41 1.06 -4.94; Ti -2.36 -0.62 5.15; Ti -4.78 2.24 2.20; Ti 2.41 -0.63 5.15; Ti 4.79 2.25 2.20; Ti 1.19 2.33 5.16; Si 0.01 0.09 -5.79; Si -5.96 1.20 0.20; Si 5.97 0.19 1.26; Si 0.01 -5.85 -1.79; Si 3.60 -2.67 4.22; Ti -1.23 4.95 -3.78; Si -4.78 0.31 4.20; Ti 5.96 2.13 -0.75; Ti -4.74 1.99 -3.78; Si 0.02 -1.56 6.19; Si 4.78 0.31 4.22; Ti -5.96 -0.73 2.20; Ti 1.19 -3.60 5.16; Si -3.60 -1.91 -4.94; Ti 4.82 2.00 -3.78; Si -1.19 1.41 6.19; Si 3.64 3.31 4.21; Si 1.19 4.02 -4.94; Si -1.20 -2.89 -5.79; Si -1.20 3.06 -5.78; Ti -3.59 2.33 5.16; Si 5.96 -1.89 -2.64; Si 5.95 -1.64 3.20; Si 0.00 -5.62 4.21; Si 1.19 0.44 7.03; Ti -6.00 -0.98 -3.78; Ti -3.58 -3.59 5.15; Ti 1.18 2.13 -6.81; Ti -7.15 -0.83 -0.75; Ti -2.37 -0.83 -6.81; Ti 7.17 -0.83 -0.75; Ti 2.41 -0.83 -6.81; Si 3.59 1.41 6.19; Si 3.58 -2.87 -5.78; Si 3.58 3.05 -5.78; Si -4.77 0.09 -5.78; Si 4.79 0.09 -5.78; Si 0.02 4.37 6.19; Si -7.14 1.04 -2.64; Si 7.17 1.04 -2.63; Si -1.19 -4.52 6.19; Si -2.37 -2.52 7.03; Si 2.41 -2.52 7.03; Ti 1.19 -3.80 -6.81; Si -3.59 0.45 7.03; Si -7.15 1.31 3.16; Si -1.19 1.20 -7.76; Si 7.18 1.31 3.16; Si 0.00 -1.76 -7.76; Si -4.76 -1.55 6.19; Si 5.96 -1.91 -4.94; Si 4.80 -1.55 6.19; Ti -3.59 2.13 -6.81; Si -2.37 3.41 7.03; Si 2.41 3.41 7.03; Si 0.01 -5.84 -5.78; Ti -1.22 -0.49 8.18; Si -8.35 0.18 1.25; Ti 0.05 2.47 8.18; Si 3.60 1.20 -7.76; Ti 8.38 -0.72 2.21; Si -5.97 1.41 6.19; Si -7.14 1.05 -4.94; Si 7.18 1.05 -4.94; Si 0.00 4.16 -7.76; Ti -7.15 -0.63 5.15; Ti 7.19 -0.63 5.16; Ti 0.05 -3.45 8.18; Si 1.20 0.19 -8.80; Ti 3.55 -0.49 8.18; Si -1.18 -4.73 -7.77; Si 5.97 0.45 7.03; Si 4.78 -1.76 -7.76; Si -4.78 -1.76 -7.76; Ti 5.96 2.13 -6.81; Si 1.19 0.44 9.34; Si -3.58 0.19 -8.80; Si -2.38 -2.77 -8.80; Si 2.40 -2.77 -8.80; Si -2.38 3.15 -8.80; Si 2.40 3.15 -8.80; Ti -4.73 2.47 8.18; Ti 4.83 2.47 8.18; Ti -1.19 -0.73 -9.76; Si -5.96 1.20 -7.76; Ti -7.15 -0.83 -6.81; Ti 7.18 -0.83 -6.81; Si -2.37 -2.52 9.34; Si 2.41 -2.52 9.34; Ti 0.01 2.23 -9.76; Si -3.59 0.45 9.34; Ti -6.00 -0.49 8.18; Si -2.37 3.41 9.34; Si 2.41 3.41 9.34; Si 0.02 -1.56 10.17; Si -1.19 1.41 10.17; Ti 3.59 -0.73 -9.76; Ti 0.01 -3.69 -9.76; Si 5.97 0.19 -8.81; Si 3.59 1.41 10.17; Si 1.20 -1.65 -10.71; Si -8.37 0.45 7.03; Si -2.38 1.31 -10.71; Si 2.40 1.31 -10.71; Si 0.02 4.37 10.17; Ti -4.77 2.23 -9.76; Si 5.97 0.45 9.34; Ti 4.78 2.23 -9.76; Si -1.19 -4.52 10.17; Si -4.76 -1.55 10.17; Si 4.80 -1.55 10.17; Si -3.58 -1.65 -10.71; Ti -5.97 -0.73 -9.76; Ti -2.37 -0.63 11.21; Ti 2.41 -0.63 11.21; Ti 1.19 2.33 11.21; Si 1.20 4.27 -10.71; Ti 8.33 -0.49 8.18; Si 0.00 0.30 -11.75; Ti 1.19 -3.59 11.21; Si -5.97 1.41 10.17; Ti -3.59 2.33 11.21; Si -1.18 -2.66 -11.75; Si -8.36 0.19 -8.81; Si -1.18 3.26 -11.75; Ti -3.59 -3.59 11.21; Si 5.98 -1.65 -10.71; Si -8.37 0.45 9.34; Si 3.60 -2.66 -11.75; Si -4.78 0.30 -11.75; Si 4.78 0.30 -11.75; Si 3.60 3.26 -11.75; Ti 8.37 -0.73 -9.76; Si -7.16 1.31 -10.71; Si 7.18 1.31 -10.71; Si 0.00 -5.62 -11.75; Ti -7.15 -0.63 11.21; Ti 7.19 -0.63 11.21"}, "run_times": ["relaxations with the learned potential PET-MAD, which propose the guest's sites, 4 runs (96 to 192 atoms): 104 to 391 s each on 16 vCPUs (AMD EPYC, Intel Xeon).", "r²SCAN relaxation, 22 runs (96 to 193 atoms): 70 to 1,529 s each on 8 vCPUs (AMD EPYC, Intel Xeon).", "r²SCAN single point, with a search for lower electronic states, in the DFT code, 2 runs (96 to 97 atoms): 284 to 350 s each on 8 vCPUs (AMD EPYC).", "PBEsol stresses of the perfect crystal, for its lattice, in the DFT code (6 atoms): 76 s on 16 vCPUs (AMD EPYC).", "PBEsol single point, with a search for lower electronic states, in the DFT code, 2 runs (96 to 97 atoms): 130 to 220 s each on 8 vCPUs (AMD EPYC).", "RPBE stresses of the perfect crystal, for its lattice, in the DFT code (6 atoms): 59 s on 16 vCPUs (AMD EPYC).", "RPBE single point, with a search for lower electronic states, in the DFT code, 2 runs (96 to 97 atoms): 139 to 164 s each on 8 vCPUs (AMD EPYC, Intel Xeon).", "r²SCAN single point, with a search for lower electronic states, in the DFT code, 3 runs (192 to 193 atoms): 32 to 73 s each on one H100.", "r²SCAN single point, with a search for lower electronic states, in the DFT code, 6 runs (192 to 193 atoms): 28 to 58 s each on one H200.", "PBEsol single point, with a search for lower electronic states, in the DFT code, 4 runs (192 to 193 atoms): 24 to 29 s each on one H200.", "PBEsol single point, with a search for lower electronic states, in the DFT code, 3 runs (192 to 193 atoms): 21 to 33 s each on one H100.", "RPBE single point, with a search for lower electronic states, in the DFT code, 5 runs (192 to 193 atoms): 20 to 31 s each on one H200.", "RPBE single point, with a search for lower electronic states, in the DFT code, 2 runs (192 to 193 atoms): 30 to 31 s each on one H100."]}